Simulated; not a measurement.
{"formula": "Ba2AgAs", "space_group": "R-3m", "property": "band gap under pressure", "method": {"name": "r²SCAN+rVV10, from cells of slightly less and more volume with the shape and atoms relaxed, at 0 K", "program": "dft", "known_error": "In our tests of r²SCAN on nine mostly stiff crystals without moments, the gap's dE/d ln V was on average 1.0 eV from the measured one and its dE/dP 7 meV per GPa, though a soft crystal's error per GPa can be many times that."}, "caution": "Some of these results are doubtful; see the notes after them.", "structure": {"cell": {"a": 4.793, "c": 23.516}, "sites": [["Ba", "6c", 0, 0, 0.2391], ["Ag", "3a", 0, 0, 0], ["As", "3b", 0, 0, 0.5]], "relaxed_in": "r²SCAN+rVV10", "starting_structure": "a calculated one from the Alexandria database"}, "values": {"gap_slope_with_pressure_meV_per_GPa": -52.0, "gap_slope_with_log_volume_eV": 1.19, "least_direct_gap_slope_with_log_volume_eV": 0.65, "hydrostatic_bulk_modulus_GPa": 22.9}, "ground_state": {"method": "r²SCAN+rVV10", "program": "dft", "energy_above_hull_meV_per_atom": 148, "band_gap_eV": 0.81, "magnetic_order": "none"}, "notes_on_the_results": {"notes": ["With 2% less and more volume (steps of 0.02 in ln V), and the shape and atoms relaxed, the pressure changes by +0.48 and −0.44 GPa, which is a bulk modulus of 22.9 GPa. Each 1% of volume changes a by 0.22% and c by 0.55%.", "The r²SCAN+rVV10 gap changes by −23 meV when squeezed and by +25 meV when stretched, so dE/d ln V is 1.19 eV and dE/dP is −52.0 meV per GPa.", "The least direct gap changes by −11 meV when squeezed and by +15 meV when stretched, so its dE/d ln V is 0.65 eV and its dE/dP is −28.3 meV per GPa.", "A slope of under 1 eV in the volume is within the method's error, so even its sign is unsure.", "The remaining notes are on the crystal's structure and ground state.", "Another structure of this formula, one built by analogy with a form of Ba₂AuAs, in space group Fm-3m, lies 70 meV per atom below the crystal.", "At its size, the gap in r²SCAN+rVV10 is typically 20 to 40% too narrow, by our tests, and can be under half the real one."]}, "run_times": {"this_property": ["r²SCAN+rVV10 relaxation in a fixed cell, 5 runs (4 atoms, 256 k-points): from 11 s (1 step) to 24 s (3 steps) on 4 vCPUs (Intel Xeon), summing to 74 s.", "r²SCAN+rVV10 single point with band energies, 3 runs (4 atoms, 196 k-points, bands at 28 k-points): 10 s each on 4 vCPUs (Intel Xeon), summing to 30 s.", "Together these used 6.9 vCPU-minutes."]}}